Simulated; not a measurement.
{"film": "amorphous In–Zn oxide (In:Zn = 1:2)", "defect": "an oxygen vacancy", "method": "Plane-wave PAW DFT in VASP 6.6.1, with the potentials In_d, Ga_d_GW, Zn, O and H, at 450 eV, in a periodic amorphous cell of about 72 metal atoms, made self-consistent at the one k-point (¼, ¼, ¼). Each run begins with a rough one in PBEsol, which in a charged cell gives a BRMIX warning, as it starts from neutral atoms. Every run is a single point at a structure that r²SCAN relaxed in our DFT code, in a cell that a learned potential had quenched. A defect's structure is a minimum from a search about one site. It needn't be the lowest there, nor its charge the stable one. The cell has one defect for about 100 O, and a uniform background cancels any charge. Its O are matched to the perfect film's by the least movement, which also names any vacant site, and a distance from the defect is from the nearest of that site and its H. r²SCAN and LAK are meta-GGAs, and HSE06 is a screened hybrid. A quadrupole coupling, as NMR sees it, is C_Q = eQV_zz/h, where V_zz is the largest principal value in size of the electric field gradient at the nucleus, with the atoms at rest and no spin. η is that tensor's asymmetry, from 0 to 1, and near 1 the sign of C_Q means little. Q is 2.85783 for ²H, −25.58 for ¹⁷O, 772 for ¹¹⁵In, 107 for ⁷¹Ga and 122 for ⁶⁷Zn, in mb (Pyykkö, Mol. Phys. 116, 1328, 2018), the last good to 8%. The cores are frozen, so their polarisation is left out. The atoms described are any H, any hydroxyl's O, the nearest metal to any H on metal and, where electrons are trapped, the nearby metal or pair of metals whose spheres gain most s electrons in r²SCAN. Beside an H, those must also match the metals that hold the electrons in our DFT code. If that leaves no O or no metal, the most changed one is added, which is that within 4 Å whose 1s level the defect moves most, up or down. In, Ga and Zn count as bonded to O within 2.65, 2.35 and 2.5 Å, and to H within 2.45, 2.2 and 2.25, and H to O within 1.3.", "film's_making": "The film is modelled by 7 cubic, periodic and stoichiometric cells of 156 atoms, with no surface and no hydrogen of their own. A learned potential cooled each from a melt, at 10 K/ps from 1,900 to 700 K, at no pressure. 1 more of this film's cells was dropped for beginning to crystallise. r²SCAN relaxed the cells to zero pressure, though a cube keeps a shear stress of about 1 GPa, and aged them: it put a vacancy (neutral, and +2) or a proton at each O, or a hydride beside each metal atom, relaxed, undid that and relaxed again, and kept any form that was over 0.04 eV lower with no O–O or metal–metal bond. A wider search can still find lower ones. A sputtered or ALD film isn't made so, and its structure may differ.", "known_errors": "Against PySCF's r²SCAN with all electrons in 11 small molecules, the gradients at In, Ga and Zn were on average 10 to 12% too small with the usual potentials, and 2 to 4% with semicore ones, which free the next s and p shells. With either they were about 4% too small at O, and 3% too large at H. In four cells of amorphous InGaZnO₄, semicore potentials raised In's by 10%, Ga's by 9% and Zn's by 4%. No value here is corrected for that. In five defects' cells with the usual potentials, a cutoff of 600 eV or four k-points moved an element's in r²SCAN by under 1% on average. No larger cell was tried, and no second code has repeated a film.", "lab_check": "Against seven measured couplings of Zn, Ga and O in crystalline oxides and hydroxides, r²SCAN's median miss was 20%, which misses our bar of 15%, LAK's 20% and HSE06's 18%. r²SCAN's were 20 to 26% too small at three Ga, 43% at the one Zn, and up to 17% too large at three O. With semicore potentials, which we tried afterwards, its median miss was 18%. We found none at In or H, or in a film.", "series": "Quadrupole couplings: oxygen vacancies in amorphous In–Zn oxide (In:Zn = 1:2)", "cell": {"name": "cell 3, site 97", "atoms_with_no_defect": "In24 Zn48 O84", "side_Å": 12.44, "film's_density_g/cm³": 6.17}, "charge": "+2", "metals_about_the_vacant_site_in_the_perfect_film": "In2Zn2", "atoms_within_4_Å_of_the_defect_or_described_below,_by_their_numbers_in_this_cell,_xyz_in_Å": "the vacant site: 0.00 0.00 0.00; O 126: -1.75 -0.71 0.74; In 7: -0.22 0.89 -2.18; In 17: -0.80 -2.26 -0.39; Zn 65: 2.49 -0.06 -0.24; Zn 42: -0.90 -0.09 2.36; O 125: -0.78 -1.14 -2.23; O 150: 2.08 1.42 0.82; Zn 30: -2.57 1.07 0.29; O 79: 2.10 -1.62 -1.28; O 148: 0.87 -0.87 2.77; O 106: -2.44 0.93 -1.74; O 130: 0.28 2.82 -1.60; Zn 43: 1.60 0.96 2.67; Zn 35: 1.33 3.05 0.01; O 138: 0.67 -3.22 0.78; O 78: -0.20 1.62 3.11; O 74: -1.99 2.88 0.38; O 152: 1.84 0.99 -2.87; Zn 40: 1.93 -2.26 2.01; O 101: 3.40 -1.25 1.18", "about_this_form": ["The perfect film here is a lower form of the cell, to which the search for this defect led.", "The film doesn't go back once this defect is undone, so its changes include a lasting rearrangement."], "nuclei": [{"nucleus": "¹⁷O of atom 126", "is": "the most changed O within 4 Å", "neighbours_(and_how_many_O_each_metal_has)": "Zn at 1.93 Å (4 O), Zn at 2.01 Å (5 O), Zn at 2.10 Å (4 O), In at 2.14 Å (5 O)", "from_the_defect_Å": 2.03, "in_the_perfect_film": "Zn at 1.93 Å (4 O), Zn at 2.05 Å (4 O), Zn at 2.05 Å (4 O), Zn at 2.10 Å (5 O)", "moved_from_there_Å": 0.95, "in_the_perfect_film_in_r²SCAN": {"C_Q_MHz": 4.27, "η": 0.09}, "C_Q_MHz": {"r²SCAN": 3.27, "LAK": 3.06, "HSE06": 3.41}, "η": {"r²SCAN": 0.82, "LAK": 0.8, "HSE06": 0.86}}, {"nucleus": "¹¹⁵In of atom 17", "is": "the most changed metal within 4 Å", "neighbours": "O at 2.11, 2.11, 2.14, 2.15 and 2.28 Å; nearest metal Zn at 3.05 Å", "from_the_defect_Å": 2.43, "in_the_perfect_film": "O at 2.04, 2.13, 2.14, 2.15 and 2.21 Å; nearest metal Zn at 2.99 Å", "moved_from_there_Å": 0.82, "in_the_perfect_film_in_r²SCAN": {"C_Q_MHz": 365, "η": 0.49}, "C_Q_MHz": {"r²SCAN": 309, "LAK": 307, "HSE06": 324}, "η": {"r²SCAN": 0.1, "LAK": 0.1, "HSE06": 0.1}}], "other_atoms_within_4_Å": {"columns": "the atom (and its neighbours), its distance from the defect in Å, C_Q in MHz in the perfect film in r²SCAN, the same here in r²SCAN, LAK and HSE06, and η here in r²SCAN", "rows": ["In 7 (5 O, was 6 O) 2.36 208 -221 -219 -237 0.46", "Zn 65 (4 O) 2.50 37.4 -34.0 -34.2 -36.2 0.30", "Zn 42 (4 O) 2.53 -24.7 -13.5 -13.8 -14.2 0.54", "O 125 (In4) 2.62 0.84 2.31 2.23 2.37 0.48", "O 150 (Zn4) 2.65 -2.24 -1.43 -1.39 -1.41 0.76", "Zn 30 (5 O, was 4 O) 2.80 -16.4 -19.2 -19.6 -20.1 0.25", "O 79 (In2Zn2, was In3Zn) 2.94 -1.38 -1.78 -1.74 -1.66 0.33", "O 148 (InZn3) 3.03 1.32 1.34 1.26 1.44 0.42", "O 106 (In2Zn2) 3.14 1.88 2.79 2.69 2.93 0.43", "O 130 (InZn3) 3.26 -2.15 2.83 2.75 2.91 0.71", "Zn 43 (4 O, was 5 O) 3.26 10.3 14.3 14.6 14.6 0.49", "Zn 35 (4 O) 3.33 20.8 15.7 16.1 16.0 0.40", "O 138 (In2Zn2, was In2Zn) 3.38 -2.71 2.04 1.88 2.25 0.33", "O 78 (In2Zn2, was In3Zn2) 3.51 1.26 2.85 2.69 2.99 0.04", "O 74 (InZn3, was InZn2) 3.52 4.94 4.01 3.71 4.24 0.30", "O 152 (In2Zn2) 3.55 -2.55 -2.30 -2.22 -2.35 0.75", "Zn 40 (4 O, was 5 O) 3.59 -14.0 15.7 16.0 16.0 0.89", "O 101 (InZn3) 3.81 -1.82 -2.10 -1.98 -2.21 0.70"]}, "run_times": ["r²SCAN ground state, with core levels and field gradients, in VASP, 2 runs (155 to 156 atoms): 456 to 607 s each on 16 vCPUs (Intel Xeon).", "LAK ground state, with core levels and field gradients, in VASP (155 atoms): 822 s on 16 vCPUs (AMD EPYC).", "HSE06 ground state, with core levels and field gradients, in VASP (155 atoms): 1,957 s on 16 vCPUs (Intel Xeon)."]}